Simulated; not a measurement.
{"film": "amorphous In–Ga oxide (In:Ga = 1:5)", "defect": "an oxygen vacancy", "method": "Plane-wave PAW DFT in VASP 6.6.1, with the potentials In_d, Ga_d_GW, Zn, O and H, at 450 eV, in a periodic amorphous cell of about 72 metal atoms, made self-consistent at the one k-point (¼, ¼, ¼). Each run begins with a rough one in PBEsol, which in a charged cell gives a BRMIX warning, as it starts from neutral atoms. Every run is a single point at a structure that r²SCAN relaxed in our DFT code, in a cell that a learned potential had quenched. A defect's structure is a minimum from a search about one site. It needn't be the lowest there, nor its charge the stable one. The cell has one defect for about 100 O, and a uniform background cancels any charge. Its O are matched to the perfect film's by the least movement, which also names any vacant site, and a distance from the defect is from the nearest of that site and its H. r²SCAN and LAK are meta-GGAs, and HSE06 is a screened hybrid. A quadrupole coupling, as NMR sees it, is C_Q = eQV_zz/h, where V_zz is the largest principal value in size of the electric field gradient at the nucleus, with the atoms at rest and no spin. η is that tensor's asymmetry, from 0 to 1, and near 1 the sign of C_Q means little. Q is 2.85783 for ²H, −25.58 for ¹⁷O, 772 for ¹¹⁵In, 107 for ⁷¹Ga and 122 for ⁶⁷Zn, in mb (Pyykkö, Mol. Phys. 116, 1328, 2018), the last good to 8%. The cores are frozen, so their polarisation is left out. The atoms described are any H, any hydroxyl's O, the nearest metal to any H on metal and, where electrons are trapped, the nearby metal or pair of metals whose spheres gain most s electrons in r²SCAN. Beside an H, those must also match the metals that hold the electrons in our DFT code. If that leaves no O or no metal, the most changed one is added, which is that within 4 Å whose 1s level the defect moves most, up or down. In, Ga and Zn count as bonded to O within 2.65, 2.35 and 2.5 Å, and to H within 2.45, 2.2 and 2.25, and H to O within 1.3.", "film's_making": "The film is modelled by 8 cubic, periodic and stoichiometric cells of 180 atoms, with no surface and no hydrogen of their own. A learned potential cooled each from a melt, at 10 K/ps from 1,900 to 700 K, at no pressure. r²SCAN relaxed the cells to zero pressure, though a cube keeps a shear stress of about 1 GPa, and aged them: it put a vacancy (neutral, and +2) or a proton at each O, or a hydride beside each metal atom, relaxed, undid that and relaxed again, and kept any form that was over 0.04 eV lower with no O–O or metal–metal bond. A wider search can still find lower ones. A sputtered or ALD film isn't made so, and its structure may differ.", "known_errors": "Against PySCF's r²SCAN with all electrons in 11 small molecules, the gradients at In, Ga and Zn were on average 10 to 12% too small with the usual potentials, and 2 to 4% with semicore ones, which free the next s and p shells. With either they were about 4% too small at O, and 3% too large at H. In four cells of amorphous InGaZnO₄, semicore potentials raised In's by 10%, Ga's by 9% and Zn's by 4%. No value here is corrected for that. In five defects' cells with the usual potentials, a cutoff of 600 eV or four k-points moved an element's in r²SCAN by under 1% on average. No larger cell was tried, and no second code has repeated a film.", "lab_check": "Against seven measured couplings of Zn, Ga and O in crystalline oxides and hydroxides, r²SCAN's median miss was 20%, which misses our bar of 15%, LAK's 20% and HSE06's 18%. r²SCAN's were 20 to 26% too small at three Ga, 43% at the one Zn, and up to 17% too large at three O. With semicore potentials, which we tried afterwards, its median miss was 18%. We found none at In or H, or in a film.", "series": "Quadrupole couplings: oxygen vacancies in amorphous In–Ga oxide (In:Ga = 1:5)", "cell": {"name": "cell 4, site 140", "atoms_with_no_defect": "In12 Ga60 O108", "side_Å": 13.06, "film's_density_g/cm³": 5.5}, "charge": "0", "metals_about_the_vacant_site_in_the_perfect_film": "Ga4", "atoms_within_4_Å_of_the_defect_or_described_below,_by_their_numbers_in_this_cell,_xyz_in_Å": "the vacant site: 0.00 0.00 0.00; Ga 66: 1.55 -0.82 -0.61; Ga 23: -0.77 -0.71 -1.55; O 139: 1.97 0.47 0.81; Ga 37: 0.86 1.76 1.40; O 164: -2.34 -0.83 -0.36; O 81: -0.20 2.70 0.20; Ga 15: -2.36 -0.28 1.39; O 91: -0.63 0.94 -2.52; O 131: 1.44 -2.47 0.54; O 140: -1.18 -1.32 2.37; Ga 48: -0.40 2.55 -1.63; Ga 29: 0.34 -2.29 2.01; O 137: -2.28 1.53 1.41; O 154: -0.17 1.22 2.84; O 117: 1.74 -1.78 -2.29; O 74: 3.33 -0.26 -1.24; O 159: -1.72 -1.76 -2.84; O 130: 1.15 2.97 -2.41", "about_this_form": ["The film doesn't go back once this defect is undone, so its changes include a lasting rearrangement."], "nuclei": [{"nucleus": "¹⁷O of atom 74", "is": "the most changed O within 4 Å", "neighbours_(and_how_many_O_each_metal_has)": "Ga at 1.87 Å (5 O), Ga at 1.97 Å (4 O), In at 2.03 Å (6 O)", "from_the_defect_Å": 3.56, "in_the_perfect_film": "Ga at 1.80 Å (4 O), Ga at 1.90 Å (5 O), In at 2.18 Å (6 O)", "moved_from_there_Å": 0.23, "in_the_perfect_film_in_r²SCAN": {"C_Q_MHz": 5.31, "η": 0.44}, "C_Q_MHz": {"r²SCAN": 4.61, "LAK": 4.12, "HSE06": 4.89}, "η": {"r²SCAN": 0.52, "LAK": 0.51, "HSE06": 0.54}}, {"nucleus": "⁷¹Ga of atom 23", "is": "a metal with a share of the trapped electrons", "neighbours": "O at 1.92, 1.92 and 1.97 Å; nearest metal Ga at 2.50 Å", "from_the_defect_Å": 1.87, "in_the_perfect_film": "O at 1.88, 1.89, 1.92, 1.97 and 2.06 Å; nearest metal Ga at 2.90 Å", "moved_from_there_Å": 0.19, "s_electrons_gained_in_r²SCAN": 0.18, "in_the_perfect_film_in_r²SCAN": {"C_Q_MHz": -9.0, "η": 0.99}, "C_Q_MHz": {"r²SCAN": -26.8, "LAK": -28.3, "HSE06": -28.3}, "η": {"r²SCAN": 0.79, "LAK": 0.74, "HSE06": 0.75}}, {"nucleus": "⁷¹Ga of atom 66", "is": "a metal with a share of the trapped electrons", "neighbours": "O at 1.95, 1.96, 1.97 and 2.01 Å; nearest metal Ga at 2.50 Å", "from_the_defect_Å": 1.85, "in_the_perfect_film": "O at 1.90, 1.92, 1.92, 1.93 and 1.93 Å; nearest metal Ga at 2.90 Å", "moved_from_there_Å": 0.33, "s_electrons_gained_in_r²SCAN": 0.07, "in_the_perfect_film_in_r²SCAN": {"C_Q_MHz": 20.1, "η": 0.42}, "C_Q_MHz": {"r²SCAN": 23.0, "LAK": 23.5, "HSE06": 23.9}, "η": {"r²SCAN": 0.19, "LAK": 0.24, "HSE06": 0.22}}], "other_atoms_within_4_Å": {"columns": "the atom (and its neighbours), its distance from the defect in Å, C_Q in MHz in the perfect film in r²SCAN, the same here in r²SCAN, LAK and HSE06, and η here in r²SCAN", "rows": ["O 139 (InGa2) 2.18 3.52 3.74 3.43 3.91 0.94", "Ga 37 (4 O, was 5 O) 2.40 -16.2 -14.9 -15.0 -15.7 0.82", "O 164 (Ga3) 2.50 4.67 5.24 4.86 5.45 0.08", "O 81 (Ga3) 2.72 6.67 6.92 6.53 7.09 0.26", "Ga 15 (4 O) 2.76 18.4 -11.0 -11.0 -11.3 0.74", "O 91 (Ga3) 2.77 6.21 5.64 5.37 5.87 0.41", "O 131 (Ga3) 2.90 6.88 6.70 6.34 6.91 0.28", "O 140 (InGa2) 2.96 6.42 6.74 6.39 6.92 0.46", "Ga 48 (4 O) 3.05 19.0 16.2 16.2 16.7 0.38", "Ga 29 (4 O) 3.07 -20.7 19.6 19.6 -20.3 0.99", "O 137 (InGa2) 3.09 6.06 5.07 4.80 5.20 0.62", "O 154 (Ga3) 3.09 4.75 5.51 5.23 5.63 0.44", "O 117 (Ga3) 3.39 5.45 3.26 2.94 3.36 0.49", "O 159 (Ga3) 3.76 4.71 4.44 4.24 4.60 0.58", "O 130 (Ga2) 4.00 5.10 3.64 -3.28 3.86 1.00"]}, "run_times": ["r²SCAN ground state, with core levels and field gradients, in VASP, 2 runs (179 to 180 atoms): 543 to 686 s each on 16 vCPUs (AMD EPYC, Intel Xeon).", "LAK ground state, with core levels and field gradients, in VASP (179 atoms): 703 s on 16 vCPUs (Intel Xeon).", "HSE06 ground state, with core levels and field gradients, in VASP (179 atoms): 3,799 s on 16 vCPUs (AMD EPYC)."]}